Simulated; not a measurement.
{"formula": "NiPdVSe4", "space_group": "Imma", "property": "plasma frequency and Fermi velocity", "method": {"name": "r²SCAN", "program": "The DFT code and BoltzTraP2 26.3.1", "known_error": "In our tests on 28 metals, its plasma frequencies missed the measured ones by 13% in the median and were mostly too high, most of all in the magnets Fe and FeSn, at 1.7 and 2.6 times the measured."}, "notes": ["BoltzTraP2 interpolated the bands from 320 irreducible k-points. The sums over the Fermi surface are at 300 K, without spin–orbit coupling. The plasma frequency is Drude's, unscreened. All electrons are taken to have one mean free path λ, which isn't calculated. Correlations that make electrons heavier are left out.", "These are the figures of the magnetic order that is given, and can change much with that order.", "The remaining notes are on the crystal's structure and ground state.", "Without a U, r²SCAN can turn an insulating sulfide or selenide with moments into a metal, as r²SCAN did GaV₄S₈ in our tests, though most such metals had no gap in HSE06 either.", "r²SCAN can give a metal moments that are too large, or that the real one lacks, and can choose the wrong order."], "structure": {"cell": {"a": 7.073, "b": 7.399, "c": 10.576}, "sites": [["Ni", "4a", 0, 0, 0], ["Pd", "4e", 0, 0.25, 0.6271], ["V", "4c", 0.25, 0.25, 0.25], ["Se", "8h", 0, 0.0126, 0.231], ["Se", "8i", 0.2252, 0.25, 0.0102]], "relaxed_in": "r²SCAN", "starting_structure": "a calculated one from the Alexandria database"}, "values": {"plasma_frequency_eV": 2.46, "rms_fermi_velocity_1e5_m_per_s": 3.31, "resistivity_times_mean_free_path_1e-16_ohm_m2": 29.7, "lowest_plasma_frequency_eV": 2.3, "highest_plasma_frequency_eV": 2.66, "resistivity_times_mean_free_path_along_best_axis_1e-16_ohm_m2": 24.4, "resistivity_times_mean_free_path_along_worst_axis_1e-16_ohm_m2": 35.7, "spin_polarisation_of_current_percent": -18}, "ground_state": {"method": "r²SCAN", "program": "dft", "energy_above_hull_meV_per_atom": 80, "magnetic_order": "ferromagnetic"}, "notes_on_the_results": {"notes": ["The plasma frequency is 2.66 eV along a, 2.40 along c and 2.30 along b, with a root mean square of 2.46.", "The resistivity times λ is 24.4 × 10⁻¹⁶ Ω m² along a, 31.1 along c and 35.7 along b, with a harmonic mean of 29.7.", "The mean plasma frequency is 1.58 eV for the majority spin and 1.88 eV for the minority spin, which add in squares. In these sums the two spins have 0.27 and 0.14 states per eV and atom, with root-mean-square velocities of 2.62 and 4.33 × 10⁵ m/s. With one relaxation time, the current's spin polarisation is 18%, in favour of the minority spin."]}, "run_times": {"this_property": ["r²SCAN single point with band energies, 5 runs (14 atoms, 384 k-points, spin-polarised): from 55 s (bands at 58 k-points) to 5.3 min (bands at 320 k-points) on 16 vCPUs (Intel Xeon), summing to 12 min.", "BoltzTraP2, band interpolation and Boltzmann transport, 3 runs (14 atoms, 15 bands): from 4 s (320 irreducible k-points) to 6 s (171 irreducible k-points) on 4 vCPUs (AMD EPYC), summing to 16 s.", "Together these used 3.1 vCPU-hours."]}}